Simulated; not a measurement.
{"formula": "CaIrZnSi2", "space_group": "I-4m2", "property": "Mössbauer parameters", "of": {"nucleus": "193Ir"}, "method": {"name": "r²SCAN", "program": "dft", "known_error": "These runs use's own PAW data, which differ from the ground state's."}, "notes": ["Spin–orbit coupling is left out, which can move the gradients at and beside Ir. In our tests it moved some heavy elements' by next to nothing, and Bi's in Bi₂Se₃ by over half."], "structure": {"cell": {"a": 4.06, "c": 10.222}, "sites": [["Ca", "2a", 0, 0, 0], ["Ir", "2c", 0, 0.5, 0.25], ["Zn", "2d", 0, 0.5, 0.75], ["Si", "4e", 0, 0, 0.3824]], "relaxed_in": "r²SCAN", "starting_structure": "a calculated one from the Open Quantum Materials Database"}, "values": {"sites": {"Ir": {"isomer_shift_mm_per_s": 0.17, "quadrupole_splitting_mm_per_s": -1.87, "Vzz_1e21_V_per_m2": -12.1, "asymmetry": 0, "Vzz_axis": "along c"}}}, "ground_state": {"method": "r²SCAN", "program": "dft", "energy_above_hull_meV_per_atom": 90, "magnetic_order": "none"}, "notes_on_the_results": {"notes": ["The parameters are for atoms at rest. Velocities are for the γ ray of 73 keV. The splitting has the sign of eQVzz, for the ground level's tabulated quadrupole moment Q of +751 mb (Stone, IAEA, INDC(NDS)-0833, 2021).", "By Löwdin's projections in the DFT code, Ir's d orbitals hold 8.24 electrons, and dxy + dx²−y² − (dxz + dyz)/2 − dz² is +0.02, with z along the axis of Vzz. These counts move charge from anions to cations, so they compare only between sites with like neighbours, and to about 0.03 electron. A positive imbalance makes Vzz more positive, but uneven p orbitals, which aren't counted, often outweigh it.", "The isomer shift is against Ir metal, from the density at the nucleus by a straight line that is fitted to the measured shifts of 7 sites. So few sites make the known error itself unsure, and five of them are complex ions, which we calculated in salts of our own choice."]}, "run_times": {"this_property": ["r²SCAN single point with electric field gradients (5 atoms, 4,608 k-points): 26 s on 4 vCPUs (Intel Xeon).", "r²SCAN single point with electric field gradients on a coarser k-mesh as a check (5 atoms, 2,304 k-points): 14 s on 4 vCPUs (Intel Xeon).", "r²SCAN single point (5 atoms, 1,125 k-points): 16 s on 4 vCPUs (Intel Xeon).", "Together these used 3.7 vCPU-minutes."]}}